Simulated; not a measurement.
{"formula": "Y3AlN", "space_group": "Pm-3m", "property": "vacancy", "of": {"defect": "Al vacancy", "charge": 0}, "method": {"name": "r²SCAN supercell, relaxed in a fixed cell", "program": "dft", "known_error": "In 25 pure metals the vacancy's energy was 0.3 eV from the measured one on average and up to 1.1 eV off; no alloy or metallic compound was checked, and of magnetic compounds only two oxides, whose O vacancies were 0.3 and 0.9 eV too high."}, "notes": ["It is in a supercell of 50 atoms that repeats every 10.7 Å.", "Its cell was run without spin, so no moment was looked for.", "In the compound the chemical potential of Al is at most its element's, and wherever it is lower, the vacancy costs less by as much."], "structure": {"cell": {"a": 4.769}, "sites": [["Y", "3c", 0, 0.5, 0.5], ["Al", "1a", 0, 0, 0], ["N", "1b", 0.5, 0.5, 0.5]], "relaxed_in": "r²SCAN", "starting_structure": "a calculated one, made by putting other elements into a structure from the Materials Project or the Crystallography Open Database and relaxing it with the learned potential PET-OMat"}, "values": {"formation_energy_with_its_atom_put_in_its_element_eV": 4.01, "the_same_with_no_atom_moved_eV": 4.09, "element_as": "fcc Al (space group Fm-3m)", "change_of_net_moment_muB": null}, "ground_state": {"method": "r²SCAN", "program": "dft", "energy_above_hull_meV_per_atom": 0, "magnetic_order": "none"}, "notes_on_the_results": {"notes": ["Relaxing moves the nearest atoms: 12 Y by 0.04 Å outwards.", "A learned potential (PET-OMat) gave DFT its first guess, and found no other low minimum by pushing the atoms around this vacancy."]}, "run_times": {"this_property": ["The learned potential PET-OMat, relaxations of a supercell with a vacancy (49 atoms, 1 defect position): 22 s on 16 vCPUs (Intel Xeon).", "r²SCAN relaxation in a fixed cell, 2 runs (18 k-points): 25 s (50 atoms, 3 steps) and 27 s (49 atoms, 4 steps) on 16 vCPUs (Intel Xeon).", "r²SCAN single point, 3 runs: from 6 s (5 atoms, 180 k-points) to 72 s (5 atoms, 1,500 k-points) on 4 vCPUs (Intel Xeon), summing to 2.3 min.", "r²SCAN single point (49 atoms, 150 k-points): 3.3 min on 16 vCPUs (Intel Xeon).", "Together these used 82 vCPU-minutes.", "Its runs, timed or not, include those on the perfect crystal, but not any shared ones behind its element's energy."]}}